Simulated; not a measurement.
{"formula": "Zr4CuO2", "space_group": "Cmcm", "property": "electric field gradients and quadrupole couplings", "method": {"name": "r²SCAN", "program": "dft", "known_error": "In our tests on 74 crystals, 83 quadrupole couplings of various elements lay typically 10% from the measured ones, and within 25% four times in five, though small ones can be far off."}, "notes": ["The gradients are for atoms at rest. Vzz is the tensor's principal value of largest size. A coupling is the size of eQVzz/h, for the isotope's tabulated quadrupole moment Q (Stone, IAEA, INDC(NDS)-0833, 2021). A site's number counts its element's sites in the structure's order.", "The remaining notes are on the crystal's structure and ground state.", "r²SCAN binds monovalent Cu in oxides too weakly against divalent Cu and the metal, by about 0.1 eV for each Cu atom in our test against measurement. So it makes Cu₂O unstable against CuO and Cu, though the real one is stable."], "caution": "Some of these results are doubtful; see the notes after them.", "values": {"sites": {"Zr1": {"Vzz_1e21_V_per_m2": -7.38, "asymmetry": 0.27, "isotope": "91Zr", "quadrupole_coupling_size_MHz": 31.4, "highest_NQR_line_MHz": 9.28}, "Zr2": {"Vzz_1e21_V_per_m2": -3.44, "asymmetry": 0.31, "isotope": "91Zr", "quadrupole_coupling_size_MHz": 14.7, "highest_NQR_line_MHz": 4.32}, "Zr3": {"Vzz_1e21_V_per_m2": -2.77, "asymmetry": 0.59, "isotope": "91Zr", "quadrupole_coupling_size_MHz": 11.8, "highest_NQR_line_MHz": 3.34}, "Cu": {"Vzz_1e21_V_per_m2": 3.02, "asymmetry": 0.39, "Vzz_axis": "along a", "isotope": "63Cu", "quadrupole_coupling_size_MHz": 16.0, "highest_NQR_line_MHz": 8.22}, "O": {"Vzz_1e21_V_per_m2": 1.62, "asymmetry": 0.63, "isotope": "17O", "quadrupole_coupling_size_MHz": 1.0, "highest_NQR_line_MHz": 0.281}}}, "structure": {"cell": {"a": 3.395, "b": 11.008, "c": 11.356}, "sites": [["Zr", "4a", 0, 0, 0], ["Zr", "4c", 0, 0.4328, 0.25], ["Zr", "8f", 0, 0.2627, 0.6076], ["Cu", "4c", 0, 0.1177, 0.25], ["O", "8f", 0, 0.3752, 0.0635]], "relaxed_in": "r²SCAN", "starting_structure": "a calculated one from the Alexandria database"}, "ground_state": {"method": "r²SCAN", "program": "dft", "energy_above_hull_meV_per_atom": 52, "magnetic_order": "none"}, "notes_on_the_results": {"notes": ["By Löwdin's projections, Cu's d orbitals hold 9.61 electrons, and dxy + dx²−y² − (dxz + dyz)/2 − dz² is 0.00, with z along the axis of Vzz. These counts move charge from anions to cations, so they compare only between sites with like neighbours, and to about 0.03 electron. A positive imbalance makes Vzz more positive, but uneven p orbitals, which aren't counted, often outweigh it.", "At Zr1, Zr2, Zr3 and O, a coarser mesh of k-points may change the gradient by up to a quarter, or by 0.04 × 10²¹ V/m² where it is small."]}, "run_times": {"this_property": ["r²SCAN single point with electric field gradients, 2 runs (14 atoms): 10 s (450 k-points) and 17 s (882 k-points) on 16 vCPUs (AMD EPYC).", "r²SCAN single point (14 atoms, 450 k-points): 16 s on 16 vCPUs (AMD EPYC).", "Together these used 11 vCPU-minutes."]}}